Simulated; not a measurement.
{"material": "amorphous SiO₂/largely crystalline HfO₂ with an oxide layer of 75% Mg and 25% B", "family": "dipole layers between amorphous silica and largely crystalline hafnia", "design": {"dopant": "Mg", "codopant": "B", "share": 25}, "added_cations_1e14_per_cm2": {"B": 1.81, "Mg": 5.44}, "method": "Learned potentials made this structure. NEP89 quenched the two films, and PET-MAD relaxed them, and then, with every mass set to 25 u, melted the middle of the stack at 5000 K, held it at 3200 K for 4.5 ps, cooled it to 1400 K in 9 ps and then to 100 K, and relaxed it. r²SCAN at 500 eV (PAW, Γ point, dipole correction) then relaxed it for up to 12 steps, towards 0.12 eV/Å. Atoms tagged 0 stayed where the potentials put them, and those tagged 2 moved as one body. The undoped stacks' and crystalline oxides' values were calculated beforehand in the DFT code, with the same PAW files. A threshold shift is the vacuum step of a blank, which is the same stack with a layer of HfO₂, less this stack's.", "check_against_measurements": "This method missed its check: for six elements, differences between mean shifts were 0.32 V off, where 0.25 was allowed and predicting no change gives 0.44. That supports a large change's direction, and not its size. The other quantities are unchecked.", "limits": "There is no silicon channel, gate metal or fixed charge, and the layer was put at the interface by hand. The potentials have no explicit long-range electrostatics. PET-MAD's energies favour large dipoles more than r²SCAN's do, so it probably exaggerates differences between layers. The slab's free faces can set its gap. The melt's height is fixed by an assumed volume for each oxide, which the added thickness mostly repeats.", "note": "This is one small glass. Its step scatters from glass to glass by 0.6 to 1.2 V, depending on the layer, so only the mean of many is a prediction. A state's shares are as the DFT code divides it among the atoms, and another division would give other shares.", "zero_of_the_shifts": "The blank only adds HfO₂ to HfO₂, which should shift nothing, yet its vacuum step lies 0.26 ± 0.05 V from that of the stack with no layer, for an unknown cause. So the zero of these shifts is unsure by about that much, and those from the blank were mostly more negative than the measured ones. This layer's mean shift is negative from the blank and positive from the stack with no layer, so the calculation doesn't show which way it moves a threshold.", "threshold_shift_of_all_cells_V": {"mean": -0.248, "standard_error": 0.075, "cells": 127, "mean_from_the_stack_with_no_layer": 0.017}, "r2SCAN": {"vacuum_step_hafnia_less_silica_eV": -3.177, "slab_gap_eV": 2.45, "highest_filled_state_shares": {"O": 0.95, "Si": 0.04, "Hf": 0.0, "Mg": 0.01, "B": 0.0}, "lowest_empty_state_shares": {"O": 0.4, "Si": 0.0, "Hf": 0.6, "Mg": 0.0, "B": 0.0}, "threshold_shift_V": 2.17, "largest_force_left_eV_per_angstrom": 0.079, "dopants": {"B": {"effective_coordination_number": 2.98, "oxygen_bond_angstrom": 1.378, "share_of_its_oxygens_on_Si": 0.17, "share_of_its_oxygens_on_Hf": 0.67}, "Mg": {"effective_coordination_number": 3.92, "oxygen_bond_angstrom": 1.989, "share_of_its_oxygens_on_Si": 0.29, "share_of_its_oxygens_on_Hf": 0.76}}, "Si_O_Si_bridges": 42, "oxygens_on_one_Si": 12, "O_O_bonds": 0}, "structure_from_the_learned_potentials": {"cell_angstrom": [10.5, 10.5, 28.0], "elements": "O Si O Si O O O O O O Si O Si O O O O Si O Si O O O Si O O Si O O O O Si Si Si O O Si O Si O O O O O O O Si Si Si O Si O Si Si O Si O O O O Si O Si Si O O O O O O Si O O Hf O O Hf Hf Hf Hf O Hf O O Hf O Hf Hf Hf Hf O Hf O O O Hf O O Hf Hf O O O O O O O O O O O Hf Hf O O O O O Hf O Hf Hf O Hf Hf O O O Hf O O O O O O O Hf O O O O O O O O Mg O Mg B O O O O Mg O O Mg Mg O Mg B", "tags": "01110011101001001010010001100110000011100011000111010000011110111111101121121222211212222111122112211222212212121121222121121112222112111112121111111111111111111", "positions_angstrom": [[3.092, 1.121, 7.52], [9.963, 8.562, 11.429], [4.941, 5.376, 10.148], [6.063, 9.325, 10.932], [2.183, 6.984, 5.729], [3.866, 6.94, 7.769], [1.822, 2.364, 9.356], [9.981, 8.061, 9.902], [3.459, 1.344, 11.244], [9.058, 6.115, 8.438], [3.105, 10.252, 10.918], [5.565, 9.463, 7.362], [1.804, 0.98, 8.485], [10.489, 5.555, 10.434], [3.583, 2.873, 5.706], [0.832, 9.074, 6.367], [9.308, 1.498, 10.036], [8.568, 6.41, 6.928], [4.498, 9.562, 10.52], [7.041, 9.083, 7.923], [3.903, 4.361, 8.003], [2.952, 3.825, 11.382], [1.005, 6.893, 8.04], [4.42, 4.039, 6.489], [9.868, 6.897, 6.038], [6.114, 7.917, 11.728], [1.729, 3.202, 15.543], [9.535, 0.22, 5.359], [8.294, 2.97, 7.988], [9.528, 4.506, 12.725], [2.485, 9.621, 12.294], [8.001, 0.454, 5.892], [0.483, 0.132, 6.094], [3.167, 1.306, 5.915], [6.786, 10.088, 5.154], [8.024, 4.979, 6.305], [3.594, 5.335, 11.18], [8.613, 8.357, 12.337], [9.167, 4.983, 11.235], [7.524, 7.674, 7.17], [7.779, 2.079, 5.713], [0.487, 0.898, 7.541], [6.935, 9.1, 9.545], [0.91, 2.026, 11.716], [7.997, 10.326, 7.421], [5.934, 3.531, 6.695], [3.774, 6.914, 6.125], [8.111, 2.53, 9.543], [2.255, 2.466, 10.917], [0.673, 7.766, 12.197], [7.532, 3.424, 6.637], [7.002, 6.62, 13.797], [3.947, 5.738, 8.876], [5.308, 9.598, 5.765], [4.627, 8.132, 5.413], [0.841, 7.464, 6.516], [4.285, 0.281, 5.347], [6.65, 2.019, 9.844], [6.539, 10.484, 11.971], [10.3, 10.125, 11.463], [10.002, 1.212, 11.469], [4.343, 5.45, 5.661], [10.376, 6.633, 9.218], [7.419, 7.209, 12.335], [8.014, 6.113, 11.346], [3.827, 5.973, 12.579], [2.091, 10.299, 9.617], [2.702, 6.004, 9.943], [0.339, 3.018, 14.812], [1.712, 0.873, 5.282], [1.555, 8.656, 13.22], [8.465, 3.828, 10.423], [3.834, 3.148, 20.839], [9.022, 3.172, 14.088], [2.012, 6.714, 17.267], [9.034, 8.394, 22.794], [0.527, 3.292, 18.859], [10.331, 3.143, 22.422], [2.42, 8.396, 21.321], [5.083, 3.144, 22.424], [6.554, 10.144, 21.032], [0.826, 6.66, 18.901], [8.278, 1.628, 15.27], [9.083, 6.642, 20.836], [0.632, 10.026, 18.696], [9.034, 1.396, 22.794], [10.331, 6.643, 22.422], [10.332, 10.142, 22.423], [7.668, 1.393, 21.318], [8.079, 1.422, 17.16], [4.918, 8.234, 18.562], [3.206, 5.017, 17.289], [9.45, 10.436, 17.646], [9.083, 10.142, 20.836], [3.785, 8.396, 22.797], [6.463, 5.522, 15.301], [5.608, 1.383, 14.666], [3.784, 4.9, 22.798], [2.418, 4.896, 21.322], [6.181, 6.699, 18.754], [6.993, 10.066, 17.158], [0.975, 4.894, 22.844], [3.784, 1.397, 22.796], [9.034, 4.895, 22.795], [1.306, 6.645, 21.033], [1.696, 9.703, 17.101], [9.084, 3.144, 20.836], [6.228, 8.393, 22.842], [7.287, 6.717, 17.038], [6.556, 3.143, 21.033], [10.081, 5.174, 18.562], [5.082, 10.143, 22.423], [4.512, 1.753, 16.344], [1.998, 8.464, 19.318], [6.227, 1.393, 22.845], [8.154, 4.457, 15.588], [1.305, 3.144, 21.035], [1.306, 10.146, 21.034], [7.669, 4.893, 21.318], [1.288, 1.399, 19.197], [2.418, 1.395, 21.322], [8.513, 8.612, 17.126], [2.365, 7.826, 14.347], [7.668, 8.394, 21.319], [5.97, 10.019, 18.849], [2.557, 4.589, 15.286], [4.604, 6.025, 16.033], [3.834, 10.145, 20.838], [5.082, 6.643, 22.422], [6.554, 6.643, 21.031], [3.834, 6.646, 20.838], [2.076, 4.882, 19.232], [2.762, 1.957, 15.473], [0.976, 8.394, 22.846], [7.226, 4.783, 19.138], [3.997, 3.103, 17.776], [5.686, 3.342, 18.935], [9.314, 2.775, 17.935], [6.854, 1.384, 19.266], [0.976, 1.393, 22.846], [7.404, 8.43, 19.168], [6.227, 4.892, 22.844], [10.034, 8.124, 18.432], [6.39, 2.672, 17.201], [8.493, 9.428, 14.968], [3.308, 9.056, 17.937], [9.092, 1.527, 12.77], [3.347, 6.12, 14.355], [9.742, 8.918, 14.836], [9.959, 7.902, 15.778], [6.78, 2.776, 13.14], [0.357, 9.399, 14.158], [4.439, 0.249, 17.694], [8.548, 4.629, 17.538], [4.811, 5.244, 18.635], [5.461, 3.742, 14.9], [5.955, 1.81, 11.547], [1.375, 8.131, 15.991], [1.479, 3.531, 17.148], [7.66, 0.367, 13.705], [5.961, 2.657, 14.215]]}, "structure_after_r2SCAN": {"cell_angstrom": [10.5, 10.5, 28.0], "elements": "O Si O Si O O O O O O Si O Si O O O O Si O Si O O O Si O O Si O O O O Si Si Si O O Si O Si O O O O O O O Si Si Si O Si O Si Si O Si O O O O Si O Si Si O O O O O O Si O O Hf O O Hf Hf Hf Hf O Hf O O Hf O Hf Hf Hf Hf O Hf O O O Hf O O Hf Hf O O O O O O O O O O O Hf Hf O O O O O Hf O Hf Hf O Hf Hf O O O Hf O O O O O O O Hf O O O O O O O O Mg O Mg B O O O O Mg O O Mg Mg O Mg B", "tags": "01110011101001001010010001100110000011100011000111010000011110111111101121121222211212222111122112211222212212121121222121121112222112111112121111111111111111111", "positions_angstrom": [[3.092, 1.121, 7.52], [9.996, 8.62, 11.356], [5.004, 5.387, 10.098], [6.079, 9.378, 10.895], [2.183, 6.984, 5.729], [3.866, 6.94, 7.769], [1.843, 2.374, 9.348], [9.986, 8.101, 9.842], [3.53, 1.373, 11.178], [9.058, 6.115, 8.438], [3.151, 10.285, 10.86], [5.565, 9.463, 7.362], [1.804, 0.98, 8.485], [10.483, 5.584, 10.414], [3.583, 2.873, 5.706], [0.832, 9.074, 6.367], [9.371, 1.563, 10.003], [8.568, 6.41, 6.928], [4.523, 9.579, 10.45], [7.041, 9.083, 7.923], [3.903, 4.361, 8.003], [3.052, 3.826, 11.382], [1.005, 6.893, 8.04], [4.42, 4.039, 6.489], [9.868, 6.897, 6.038], [6.115, 7.991, 11.728], [1.752, 3.326, 15.41], [9.535, 0.22, 5.359], [8.294, 2.97, 7.988], [9.483, 4.634, 12.677], [2.539, 9.701, 12.25], [8.001, 0.454, 5.892], [0.483, 0.132, 6.094], [3.167, 1.306, 5.915], [6.786, 10.088, 5.154], [8.024, 4.979, 6.305], [3.704, 5.333, 11.168], [8.653, 8.396, 12.267], [9.127, 5.039, 11.162], [7.524, 7.674, 7.17], [7.779, 2.079, 5.713], [0.487, 0.898, 7.541], [6.97, 9.105, 9.544], [0.976, 2.059, 11.712], [7.997, 10.326, 7.421], [5.934, 3.531, 6.695], [3.774, 6.914, 6.125], [8.117, 2.534, 9.531], [2.312, 2.497, 10.892], [0.714, 7.833, 12.118], [7.532, 3.424, 6.637], [7.085, 6.679, 13.717], [3.947, 5.738, 8.876], [5.308, 9.598, 5.765], [4.627, 8.132, 5.413], [0.841, 7.464, 6.516], [4.285, 0.281, 5.347], [6.673, 1.975, 9.812], [6.518, 10.554, 11.928], [10.338, 10.178, 11.417], [10.058, 1.268, 11.428], [4.343, 5.45, 5.661], [10.372, 6.652, 9.194], [7.445, 7.272, 12.245], [7.978, 6.18, 11.221], [4.017, 5.966, 12.555], [2.098, 10.305, 9.607], [2.744, 5.999, 9.984], [0.35, 3.131, 14.713], [1.712, 0.873, 5.282], [1.579, 8.742, 13.128], [8.423, 3.842, 10.423], [3.907, 3.299, 20.681], [9.031, 3.256, 13.98], [2.064, 6.858, 17.126], [9.107, 8.546, 22.636], [0.573, 3.43, 18.715], [10.404, 3.294, 22.264], [2.493, 8.547, 21.163], [5.156, 3.295, 22.266], [6.628, 10.295, 20.874], [0.892, 6.81, 18.753], [8.251, 1.731, 15.166], [9.156, 6.794, 20.678], [0.7, 10.171, 18.499], [9.107, 1.548, 22.636], [10.404, 6.794, 22.264], [10.405, 10.294, 22.265], [7.741, 1.545, 21.16], [8.123, 1.558, 17.049], [4.977, 8.367, 18.421], [3.246, 5.139, 17.152], [9.502, 10.568, 17.495], [9.156, 10.294, 20.678], [3.858, 8.548, 22.639], [6.482, 5.601, 15.181], [5.598, 1.467, 14.537], [3.858, 5.051, 22.64], [2.492, 5.048, 21.164], [6.24, 6.836, 18.604], [7.029, 10.204, 17.025], [1.048, 5.045, 22.686], [3.858, 1.548, 22.638], [9.108, 5.046, 22.637], [1.379, 6.797, 20.875], [1.746, 9.823, 16.918], [9.158, 3.295, 20.678], [6.301, 8.544, 22.684], [7.329, 6.845, 16.897], [6.629, 3.294, 20.875], [10.148, 5.323, 18.431], [5.155, 10.294, 22.265], [4.533, 1.882, 16.208], [2.073, 8.617, 19.162], [6.3, 1.544, 22.687], [8.159, 4.541, 15.486], [1.379, 3.295, 20.877], [1.379, 10.297, 20.876], [7.742, 5.045, 21.16], [1.35, 1.54, 19.053], [2.491, 1.546, 21.164], [8.546, 8.748, 16.98], [2.397, 7.914, 14.247], [7.741, 8.545, 21.161], [6.002, 10.157, 18.696], [2.582, 4.71, 15.161], [4.638, 6.153, 15.915], [3.907, 10.296, 20.68], [5.155, 6.794, 22.264], [6.628, 6.794, 20.873], [3.908, 6.798, 20.68], [2.14, 5.035, 19.09], [2.788, 2.087, 15.343], [1.05, 8.545, 22.688], [7.291, 4.931, 18.997], [4.034, 3.238, 17.654], [5.732, 3.487, 18.785], [9.367, 2.92, 17.803], [6.929, 1.517, 19.124], [1.05, 1.544, 22.688], [7.461, 8.57, 19.022], [6.3, 5.044, 22.686], [10.105, 8.267, 18.275], [6.411, 2.789, 17.078], [8.519, 9.549, 14.859], [3.367, 9.133, 17.722], [9.128, 1.599, 12.711], [3.383, 6.236, 14.255], [9.752, 9.006, 14.712], [9.954, 7.97, 15.639], [6.783, 2.862, 13.03], [0.386, 9.484, 14.065], [4.467, 0.367, 17.562], [8.617, 4.783, 17.398], [4.876, 5.38, 18.482], [5.468, 3.816, 14.81], [5.854, 1.864, 11.465], [1.364, 8.23, 15.842], [1.519, 3.663, 17.018], [7.642, 0.474, 13.597], [5.964, 2.743, 14.1]]}, "run_times": ["melt and quench of 2 cells with the learned potential PET-MAD, 64 runs (161 atoms): 2,740 to 5,607 s each on 4 vCPUs (AMD EPYC, Intel Xeon).", "r²SCAN relaxation, 128 runs (161 atoms): 110 to 922 s each on 16 vCPUs (AMD EPYC, Intel Xeon).", "HSE06 single point, 4 runs (161 atoms): 529 to 701 s each on 16 vCPUs (AMD EPYC, Intel Xeon)."]}